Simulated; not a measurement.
{"formula": "PdPtAu2", "space_group": "R3m", "property": "plasma frequency and Fermi velocity", "method": {"name": "r²SCAN", "program": "The DFT code and BoltzTraP2 26.3.1", "known_error": "In our tests on 28 metals, its plasma frequencies missed the measured ones by 13% in the median and were mostly too high, most of all in the magnets Fe and FeSn, at 1.7 and 2.6 times the measured."}, "notes": ["BoltzTraP2 interpolated the bands from 338 irreducible k-points. The sums over the Fermi surface are at 300 K, without spin–orbit coupling. The plasma frequency is Drude's, unscreened. All electrons are taken to have one mean free path λ, which isn't calculated. Correlations that make electrons heavier are left out."], "structure": {"cell": {"a": 2.822, "c": 28.309}, "sites": [["Pd", "3a", 0, 0, 0], ["Pt", "3a", 0, 0, 0.1672], ["Au", "3a", 0, 0, 0.4156], ["Au", "3a", 0, 0, 0.585]], "relaxed_in": "r²SCAN", "starting_structure": "a calculated one from the Alexandria database"}, "values": {"plasma_frequency_eV": 6.24, "rms_fermi_velocity_1e5_m_per_s": 6.83, "resistivity_times_mean_free_path_1e-16_ohm_m2": 9.21, "lowest_plasma_frequency_eV": 5.32, "highest_plasma_frequency_eV": 6.65, "resistivity_times_mean_free_path_along_best_axis_1e-16_ohm_m2": 7.61, "resistivity_times_mean_free_path_along_worst_axis_1e-16_ohm_m2": 15.9}, "ground_state": {"method": "r²SCAN", "program": "dft", "energy_above_hull_meV_per_atom": 66, "magnetic_order": "none"}, "notes_on_the_results": {"notes": ["The plasma frequency is 6.65 eV in the ab plane and 5.32 along c, with a root mean square of 6.24. On their own k-mesh, these sums have 0.52 states per eV and atom at the Fermi level.", "The resistivity times λ is 7.61 × 10⁻¹⁶ Ω m² in the ab plane and 15.9 along c, with a harmonic mean of 9.21."]}, "run_times": {"this_property": ["r²SCAN single point with band energies, 3 runs (4 atoms, 784 k-points): from 20 s (bands at 111 k-points) to 49 s (bands at 320 k-points) on 4 vCPUs (Intel Xeon), summing to 1.7 min.", "BoltzTraP2, band interpolation and Boltzmann transport, 2 runs (4 atoms, 7 bands): 21 s (338 irreducible k-points) and 22 s (111 irreducible k-points) on 4 vCPUs (Intel Xeon).", "Together these used 9.7 vCPU-minutes."]}}